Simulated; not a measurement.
{"formula": "CsAgPdF6", "space_group": "P312", "property": "Bader charges", "method": {"name": "r²SCAN, with Bader's analysis of the density", "program": "our DFT code", "known_error": "In our tests on over 100 crystals, our DFT code's and VASP's mean charges of an element differed by 0.01 e in the median, and by about 0.3 e at most, in perchlorates, where our DFT code's match a calculation with all the electrons."}, "notes": ["A Bader charge is not an oxidation state: in a salt it's usually smaller, and in an alloy it also counts how the atoms share the space.", "Our own script averages the atoms' charges, and gives any maximum of the density on a bond between two like atoms of a non-metal or metalloid to those atoms.", "The remaining notes are on the crystal's structure and ground state.", "r²SCAN puts Cu's and Ag's filled d levels too high, so such a compound's gap is typically 1 to 2 eV too narrow, and can close."], "structure": {"cell": {"a": 5.978, "c": 6.052}, "sites": [["Cs", "1a", 0, 0, 0], ["Ag", "1d", "1/3", "2/3", 0.5], ["Pd", "1f", "2/3", "1/3", 0.5], ["F", "6l", 0.4051, 0.0618, 0.678]], "relaxed_in": "r²SCAN", "starting_structure": "a calculated one from the Alexandria database"}, "values": {"mean_charges_e": {"Cs": 0.96, "Ag": 0.84, "Pd": 1.87, "F": -0.61}, "mean_basin_volumes_Å3": {"Cs": 37.8, "Ag": 21.4, "Pd": 10.5, "F": 16.1}}, "ground_state": {"method": "r²SCAN", "program": "our DFT code", "energy_above_hull_meV_per_atom": 39, "magnetic_order": "none"}, "notes_on_the_results": {"notes": ["The basins leave out 11% of the cell, where the density is under 0.001 electrons per bohr³."]}, "run_times": {"this_property": ["Our DFT code, r²SCAN single point with Bader charges (9 atoms, 294 k-points): 20 s on 4 vCPUs (Intel Xeon)."]}}